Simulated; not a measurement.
{"formula": "Be3(PO4)2·2H2O", "space_group": "C2/c", "property": "large polarons", "method": {"name": "r²SCAN, by Fröhlich's model and Feynman's solution of it, from the band masses, the Born charges and the vibrations at Γ", "program": "dft", "known_error": "In our tests on six simple semiconductors and halides, the electrons' coupling lay within 20% of the value that follows from measurements in five (listed by Devreese, arXiv:cond-mat/0004497) and was half of it in CuCl (whose measured phonon we took from memory), and holes, edges of d or f bands and compounds of Pb, Bi or Po weren't tested."}, "notes": ["Masses are in electron masses, at the polar phonons' energy from each band edge, and α is the Fröhlich coupling. The model leaves out short-range forces, which can trap a carrier whatever its α.", "Here k is in the reciprocal vectors of the cell that is given.", "The remaining notes are on the crystal's structure and ground state.", "The gap in r²SCAN is typically 20 to 30% too narrow, by our tests."], "values": {"electron_frohlich_coupling": 2.26, "electron_polaron_binding_meV": 210, "electron_polaron_mass_m_e": 0.86, "hole_frohlich_coupling": null, "hole_polaron_binding_meV": null, "hole_polaron_mass_m_e": null, "mean_longitudinal_polar_phonon_meV": 90}, "structure": {"cell": {"a": 15.95, "b": 4.57, "c": 9.531, "beta": 94.36}, "sites": [["Be", "4e", 0, 0.1941, 0.25], ["Be", "8f", 0.2479, 0.0498, 0.1575], ["H", "8f", 0.0651, 0.3904, 0.6878], ["H", "8f", 0.0916, 0.3403, 0.0945], ["P", "8f", 0.1551, 0.0464, 0.3965], ["O", "8f", 0.0462, 0.4254, 0.1458], ["O", "8f", 0.0663, 0.0158, 0.8336], ["O", "8f", 0.1668, 0.0782, 0.0456], ["O", "8f", 0.1757, 0.3706, 0.3941], ["O", "8f", 0.219, 0.1123, 0.8026]], "relaxed_in": "r²SCAN", "starting_structure": "a measured one from the Crystallography Open Database"}, "ground_state": {"method": "r²SCAN", "program": "dft", "energy_above_hull_meV_per_atom": 0, "magnetic_order": "none"}, "notes_on_the_results": {"notes": ["ε∞ is 2.43 and ε₀ is 5.59, and 1/ε∞ − 1/ε₀, as a mean over directions, is 0.231. The longitudinal polar modes that screen most lie between 24 and 153 meV. One mean stands for them only roughly.", "Electrons, at Γ: the conductivity mass is 0.55, and α uses ⟨√m⟩² = 0.55. Summed over the polar modes, α is 2.26, and with a mean phonon of 90 meV the length √(ħ/2mω) is 8.8 Å. The polaron is bound by 210 meV, and its mass is 0.86.", "Holes, at Γ: the conductivity mass is 4.8, and α uses ⟨√m⟩² = 5.6. Summed over the polar modes, α is 7.21, and with a mean phonon of 90 meV the length √(ħ/2mω) is 2.7 Å. The polaron is bound by 758 meV, and its mass is 130. The polaron's binding and mass are unsure, since so strongly coupled a carrier may well trap itself and hop, which a large polaron's model doesn't describe. None of these numbers for the holes counts as a value, since in r²SCAN another valley at a point near k = (1, 0.44, 0), or a flat stretch of the band, lies within 0.05 eV of their edge, and the model leaves that out."]}, "run_times": {"this_property": ["r²SCAN DFPT Γ-point phonons, permittivity and Born charges with their ground state (38 atoms, 30 k-points, further k-points of its own for the field's response): 67 s on 16 vCPUs (AMD EPYC).", "r²SCAN single point with band energies, 3 runs (38 atoms, 30 k-points): from 9 s (bands at 30 k-points) to 16 s (bands at 105 k-points) on 16 vCPUs (AMD EPYC), summing to 36 s.", "Together these used 27 vCPU-minutes."]}}